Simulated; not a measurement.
{"formula": "Sr2Ca(AsO4)2", "space_group": "R-3m", "property": "electric field gradients and quadrupole couplings", "method": {"name": "r²SCAN", "program": "dft", "known_error": "In our tests on 74 crystals, 83 quadrupole couplings of various elements lay typically 10% from the measured ones, and within 25% four times in five, though small ones can be far off."}, "notes": ["The gradients are for atoms at rest. Vzz is the tensor's principal value of largest size. A coupling is the size of eQVzz/h, for the isotope's tabulated quadrupole moment Q (Stone, IAEA, INDC(NDS)-0833, 2021). A site's number counts its element's sites in the structure's order.", "The remaining notes are on the crystal's structure and ground state.", "The gap in r²SCAN is typically 20 to 30% too narrow, by our tests."], "values": {"sites": {"Sr": {"Vzz_1e21_V_per_m2": -10.5, "asymmetry": 0.0, "isotope": "87Sr", "quadrupole_coupling_size_MHz": 77.5, "highest_NQR_line_MHz": 12.9}, "Ca": {"Vzz_1e21_V_per_m2": -4.47, "asymmetry": 0.0, "isotope": "43Ca", "quadrupole_coupling_size_MHz": 4.41, "highest_NQR_line_MHz": 0.945}, "As": {"Vzz_1e21_V_per_m2": -2.3, "asymmetry": 0.0, "Vzz_axis": "along c (towards a neighbouring O)", "isotope": "75As", "quadrupole_coupling_size_MHz": 17.3, "highest_NQR_line_MHz": 8.64}, "O1": {"Vzz_1e21_V_per_m2": 11.7, "asymmetry": 0.0, "isotope": "17O", "quadrupole_coupling_size_MHz": 7.23, "highest_NQR_line_MHz": 2.17}, "O2": {"Vzz_1e21_V_per_m2": 11.5, "asymmetry": 0.08, "isotope": "17O", "quadrupole_coupling_size_MHz": 7.13, "highest_NQR_line_MHz": 2.14}}}, "structure": {"cell": {"a": 5.554, "c": 19.77}, "sites": [["Sr", "6c", 0, 0, 0.2015], ["Ca", "3a", 0, 0, 0], ["As", "6c", 0, 0, 0.4035], ["O", "6c", 0, 0, 0.3193], ["O", "18h", 0.1669, 0.8331, 0.0982]], "relaxed_in": "r²SCAN", "starting_structure": "a calculated one, made by putting other elements into a structure from the Materials Project or the Crystallography Open Database and relaxing it with the learned potential PET-OMat"}, "ground_state": {"method": "r²SCAN", "program": "dft", "energy_above_hull_meV_per_atom": 18, "magnetic_order": "none"}, "notes_on_the_results": {"notes": ["By Löwdin's projections, As's p orbital along the axis of Vzz holds 0.67 electrons, and the two across it 0.68 each on average. These counts move charge from anions to cations, so they compare only between sites with like neighbours, and to about 0.03 electron. In our tests an imbalance of under 0.2 electron followed the gradient poorly."]}, "run_times": {"this_property": ["r²SCAN single point with electric field gradients (13 atoms, 245 k-points): 10 s on 4 vCPUs (AMD EPYC).", "r²SCAN single point (13 atoms, 245 k-points): 12 s on 4 vCPUs (AMD EPYC).", "Together these used 88 vCPU-seconds."]}}